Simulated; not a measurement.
{"formula": "La3AuSi3", "space_group": "Imm2", "property": "magnetic moments under pressure", "method": {"name": "r²SCAN, from cells of slightly less and more volume with the shape and atoms relaxed, at 0 K", "program": "dft", "known_error": "In our tests of r²SCAN on three strongly magnetic metals, the net moment's fall with pressure was within 12% of the measured one in two of them, but three times too small in YFe₂, and in 29 crystals whose d ln m/d ln V was 1 or more, another meta-GGA found no magnetic order in half, and typically differed by a factor of two in the rest."}, "notes": ["The values leave out spin–orbit coupling.", "The remaining notes are on the crystal's structure and ground state.", "r²SCAN can give a metal moments that are too large, or that the real one lacks, and can choose the wrong order."], "caution": "Some of these results are doubtful; see the notes after them.", "structure": {"cell": {"a": 4.17, "b": 4.453, "c": 18.867}, "sites": [["La", "2a", 0, 0, 0], ["La", "2a", 0, 0, 0.3709], ["La", "2b", 0, 0.5, 0.6805], ["Au", "2b", 0, 0.5, 0.2482], ["Si", "2a", 0, 0, 0.5466], ["Si", "2a", 0, 0, 0.8244], ["Si", "2b", 0, 0.5, 0.1185]], "relaxed_in": "r²SCAN", "starting_structure": "a calculated one, made by putting other elements into a structure from the Materials Project or the Crystallography Open Database and relaxing it with the learned potential PET-OMat"}, "values": {"log_moment_slope_with_log_volume": null, "hydrostatic_bulk_modulus_GPa": 75.7}, "ground_state": {"method": "r²SCAN", "program": "dft", "energy_above_hull_meV_per_atom": 28, "magnetic_order": "antiferromagnetic"}, "notes_on_the_results": {"notes": ["With 2% less and more volume (steps of 0.02 in ln V), and the shape and atoms relaxed, in the same magnetic order, the pressure changes by +1.57 and −1.45 GPa, which is a bulk modulus of 75.7 GPa. Each 1% of volume changes a by 0.32%, b by 0.38% and c by 0.30%.", "The integral of the spin density's size, which is 0.20 μB per atom, changes by −1.45% when squeezed and by +0.84% when stretched. Those make no single slope, as where the spin state changes. The squeezed side alone gives a d ln m/d ln V of 0.72 and the stretched side 0.42, and neither counts as a result."]}, "run_times": {"this_property": ["r²SCAN relaxation in a fixed cell, 6 runs (14 atoms, 252 k-points, spin-polarised): from 54 s (2 steps) to 88 s (4 steps) on 16 vCPUs (AMD EPYC), summing to 7.5 min."]}}